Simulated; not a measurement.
{"formula": "La3O2Se2", "space_group": "C2/m", "property": "relaxed structure and formation energy", "method": {"name": "r²SCAN", "program": "dft", "known_error": "On compounds other than oxides and halides in our tests, it missed measured formation enthalpies by 0.06 eV per atom and volumes by 1.6% on average. Its competing phases and elements may have used any of our builds. Put on one zero, their energies agreed within 0.13 meV per atom in nine of ten, but about one magnetic run in fifty ended in another state."}, "notes": ["A learned potential took the relaxation's first steps, and DFT finished it. No distortion of lower symmetry was looked for, except any that an order of spins or orbitals brings, so the crystal may be unstable against one.", "The hull is built from a list of measured and predicted phases of these elements, in the same method. Most of those were relaxed by a learned potential and then loosely by DFT, which in a few left the potential's cell as it was.", "The states at the Fermi level are averaged over about 0.1 eV.", "A label such as La1 counts that element's sites, in the structure's order.", "The formation energy is relative to double hcp La, O₂ molecules and trigonal Se.", "Our list of phases has no other structure of this formula, so none was compared."], "caution": "Some of these results are doubtful; see the notes after them.", "structure": {"cell": {"a": 15.755, "b": 4.053, "c": 11.921, "beta": 121.74}, "sites": [["La", "4i", 0.0941, 0, 0.1686], ["La", "4i", 0.1326, 0, 0.7831], ["La", "4i", 0.401, 0, 0.5415], ["O", "4i", 0.0433, 0, 0.3211], ["O", "4i", 0.4226, 0, 0.3538], ["Se", "4i", 0.2568, 0, 0.6502], ["Se", "4i", 0.3931, 0, 0.0304]], "relaxed_in": "r²SCAN", "before_relaxation": {"source": "a calculated one from the Alexandria database", "space_group": "C2/m", "cell": {"a": 15.819, "b": 4.05, "c": 11.927, "beta": 121.48}, "sites": [["La", "4i", 0.0946, 0, 0.1694], ["La", "4i", 0.1295, 0, 0.7806], ["La", "4i", 0.3995, 0, 0.5395], ["O", "4i", 0.0442, 0, 0.3205], ["O", "4i", 0.4235, 0, 0.3537], ["Se", "4i", 0.2564, 0, 0.651], ["Se", "4i", 0.3938, 0, 0.0304]]}}, "values": {"formation_energy_eV_per_atom": -2.982, "energy_above_hull_meV_per_atom": 88, "cohesive_energy_eV_per_atom": 6.2, "band_gap_eV": 0.0, "states_at_fermi_level_per_eV_per_atom": 0.3, "unenhanced_sommerfeld_coefficient_mJ_per_K2_per_mol_of_atoms": 0.7, "density_g_per_cm3": 6.22, "volume_Å3_per_atom": 23.12, "magnetic_order": "ferromagnetic", "kind_of_order_is_decided_in_this_method": false, "net_moment_μB_per_formula_unit": 0.72, "dimensions_of_bonding": 3, "is_polar": false, "nearest_neighbours_Å": {"La–O": 2.34, "La–Se": 2.99}, "neighbours": {"La1": "1 O at 2.34 Å, 6 Se (2 at 2.99, 2 at 3.21 and 2 at 3.37 Å) and 1 La at 3.52 Å", "La2": "3 O (1 at 2.37 and 2 at 2.46 Å) and 4 Se (1 at 3.10, 2 at 3.19 and 1 at 3.58 Å)", "La3": "4 O (1 at 2.37, 1 at 2.43 and 2 at 2.46 Å) and 3 Se (2 at 3.09 and 1 at 3.15 Å)", "O1 and O2": "4 La at 2.34 to 2.46 Å", "Se1": "6 La at 2.99 to 3.15 Å", "Se2": "7 La at 3.19 to 3.58 Å"}, "lowest_mixture_of_other_formulas": [{"formula": "La2O2Se", "space_group": "P-3m1", "share_of_atoms": 0.714, "formation_energy_eV_per_atom": -3.395, "structure_is_from": "the Materials Project"}, {"formula": "LaSe", "space_group": "Fm-3m", "share_of_atoms": 0.286, "formation_energy_eV_per_atom": -2.256, "structure_is_from": "the Materials Project"}], "energy_above_that_mixture_meV_per_atom": 88}, "notes_on_the_results": {"notes": ["Through its 1 O and 6 Se, La1 shares faces with 4 La, edges with 8 La, and corners with 8 La. Through its 3 O and 4 Se, La2 shares a face with 1 La, edges with 11 La, and corners with 7 La. Through its 4 O and 3 Se, La3 shares edges with 12 La, and corners with 3 La.", "The magnetic order is undecided, since a rougher run with opposed spins, which are slight within the atomic spheres, ended near or below parallel spins and wasn't followed up. DFT often gives a metal weak moments that the real one lacks, so this one's may not be real.", "Its electrons could fill whole bands, but these overlap the next by at least 0.75 eV."]}, "run_times": {"relaxation_and_ground_state": ["The learned potential PET-MAD, first guess at the structure, which DFT may not use (14 atoms): 10 s on 4 vCPUs (AMD EPYC).", "r²SCAN single point (14 atoms, 36 k-points, spin-polarised): 28 s on 4 vCPUs (AMD EPYC).", "r²SCAN single point, 11 runs: from 8 s (14 atoms, 144 k-points, light settings) to 43 s (28 atoms, 72 k-points, spin-polarised, light settings) on 16 vCPUs (AMD EPYC), summing to 4.6 min.", "r²SCAN relaxation, 2 runs (14 atoms, 120 k-points, 6 steps): 23 s and 34 s (spin-polarised) on 16 vCPUs (AMD EPYC).", "r²SCAN single point with band energies (14 atoms, 288 k-points, bands at 232 k-points, spin-polarised): 63 s on 16 vCPUs (AMD EPYC).", "Together these used 1.8 vCPU-hours."]}}